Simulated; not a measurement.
{"formula": "C20H12CuN2O4", "space_group": "C2/c", "property": "vacancy", "of": {"defect": "N vacancy", "charge": 0}, "method": {"name": "r²SCAN+rVV10 supercell, relaxed in a fixed cell", "program": "dft", "known_error": "In 25 pure metals the vacancy's energy was 0.3 eV from the measured one on average and up to 1.1 eV off, and five vacancies other than O's in compounds with a gap were 0.2 to 1.1 eV too low; no alloy or metallic compound was checked, and of magnetic compounds only two oxides, whose O vacancies were 0.3 and 0.9 eV too high."}, "notes": ["It is in a ferromagnetic supercell of 78 atoms that repeats every 8.7 Å.", "In the compound the chemical potential of N is at most its element's, and wherever it is lower, the vacancy costs less by as much.", "Only the neutral defect was calculated, though in a crystal with a gap a charged one may cost less.", "The remaining notes are on the crystal's structure and ground state.", "r²SCAN binds monovalent Cu in oxides too weakly against divalent Cu and the metal, by about 0.1 eV for each Cu atom in our test against measurement. So it makes Cu₂O unstable against CuO and Cu, though the real one is stable.", "Without a U, the gap in r²SCAN+rVV10 of a compound with moments on an open d shell can be several times too narrow.", "r²SCAN+rVV10 can choose the wrong magnetic order, or give one to a crystal that really has none."], "caution": "Some of these results are doubtful; see the notes after them.", "structure": {"cell": {"a": 13.092, "b": 11.524, "c": 12.188, "beta": 111.05}, "sites": [["N", "8f", 0.0955, 0.2374, 0.2201], ["H", "8f", 0.0136, 0.3376, 0.6622], ["H", "8f", 0.0208, 0.3564, 0.4651], ["H", "8f", 0.1076, 0.1879, 0.7978], ["H", "8f", 0.157, 0.1935, 0.3954], ["H", "8f", 0.2249, 0.0646, 0.9586], ["H", "8f", 0.206, 0.4442, 0.6253], ["Cu", "4e", 0, 0.3568, 0.25], ["C", "8f", 0.0321, 0.2921, 0.0175], ["C", "8f", 0.0359, 0.2802, 0.907], ["C", "8f", 0.0991, 0.2222, 0.1105], ["C", "8f", 0.1049, 0.1967, 0.8853], ["C", "8f", 0.1621, 0.1775, 0.3098], ["C", "8f", 0.1706, 0.1274, 0.9741], ["C", "8f", 0.1707, 0.1386, 0.0896], ["C", "8f", 0.175, 0.4892, 0.3203], ["C", "8f", 0.2382, 0.0985, 0.2975], ["C", "8f", 0.2423, 0.0766, 0.188], ["O", "8f", 0.0928, 0.4774, 0.2242], ["O", "8f", 0.1881, 0.4336, 0.4114]], "relaxed_in": "r²SCAN+rVV10", "starting_structure": "a measured one from the Crystallography Open Database"}, "values": {"formation_energy_with_its_atom_put_in_its_element_eV": 2.15, "the_same_with_no_atom_moved_eV": 5.44, "element_as": "N₂ molecules", "change_of_net_moment_muB": -1.0}, "ground_state": {"method": "r²SCAN+rVV10", "program": "dft", "energy_above_hull_meV_per_atom": 228, "magnetic_order": "ferromagnetic", "kind_of_order_is_decided_in_this_method": false}, "notes_on_the_results": {"notes": ["Those differ slightly, which adds to the error of any difference between the runs, and can by itself fail a check.", "Relaxing moves the nearest atoms: 2 C by between 0.55 Å inwards and 0.10 Å outwards. That counts only the distance from the site, and the whole move is up to 0.97 Å. The distances that shorten by 0.4 Å or more, to under 3.6 Å, are 1 C–C from 2.33 to 1.46 Å, 1 Cu–H from 2.88 to 2.12 Å, 2 C–C from 2.76 to 2.31 Å, 1 C–C from 3.60 to 2.62 Å, 1 C–H from 3.29 to 2.30 Å, 1 C–H from 3.56 to 2.36 Å and 14 more, which may include new bonds. Further out, 2 H move by 0.6 to 1.6 Å.", "The crystal's gap in r²SCAN+rVV10 is 1.72 eV, and the vacancy leaves 2.0 empty states in it, about 0.8 eV above the valence band. Its filled levels lie in the valence band or near it, so any electrons that it frees lie that low, which doesn't rule out a deep donor.", "A learned potential (PET-OMat) gave DFT its first guess, and found no other low minimum by pushing the atoms around this vacancy. From the undistorted crystal, DFT reached the same energy.", "The remaining notes are on the crystal's structure and ground state.", "The crystal's relaxation moved far from the starting structure.", "Its cell's c ends 8% shorter than in the measured structure from which it began. The calculation leaves out thermal and zero-point expansion.", "The magnetic order is undecided, since the lowest states are too close to rank with confidence."]}, "run_times": {"this_property": ["The learned potential PET-OMat, relaxations of a supercell with a vacancy (77 atoms, 1 defect position): 7.3 min on 16 vCPUs (AMD EPYC).", "r²SCAN+rVV10 relaxation in a fixed cell (77 atoms, 9 k-points, spin-polarised, 10 steps): 7.0 min on 16 vCPUs (AMD EPYC).", "r²SCAN+rVV10 single point, 4 runs (spin-polarised): from 14 s (78 atoms, 9 k-points) to 31 s (78 atoms, 18 k-points) on 16 vCPUs, summing to 96 s.", "r²SCAN+rVV10 relaxation in a fixed cell, 2 runs (9 k-points, spin-polarised): 49 s (78 atoms, 8 steps) and 66 s (77 atoms, 15 steps) on 16 vCPUs (AMD EPYC).", "Together these used 4.7 vCPU-hours.", "Its runs, timed or not, include those on the perfect crystal, but not any shared ones behind its element's energy."]}}